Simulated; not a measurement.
{"formula": "BaSO4", "space_group": "Pnma", "property": "electronic permittivity and Born charges", "method": {"name": "HSE06 perturbation theory, with the ions held, on the structure from r²SCAN", "program": "dft", "known_error": "In our tests of HSE06 on 19 crystals without moments, the electronic permittivity was typically 2% from the measured one, and at worst 35% too low."}, "notes": ["The indices and the reflectance, at normal incidence, hold well below the gap and above the vibrations, and the polarisability is by Clausius and Mossotti's relation. A single permittivity is a mean over directions, and the single index and the reflectance follow from the mean electronic permittivity. The principal indices are listed lowest first, and the birefringence is their spread.", "Tensors have x along a and y in the plane of a and b, and a Born tensor is that of the atom at its site's listed position, with a row for each direction of the field. An element's sites are numbered in the structure's order.", "The structure's stability wasn't tested in HSE06.", "The remaining notes are on the crystal's structure and ground state.", "The gap in r²SCAN is typically 20 to 30% too narrow, by our tests."], "caution": "The crystal's structure or ground state is in some doubt; see the notes after the results.", "structure": {"cell": {"a": 8.905, "b": 5.454, "c": 7.177}, "sites": [["Ba", "4c", 0.1845, 0.25, 0.1578], ["S", "4c", 0.0635, 0.25, 0.6906], ["O", "4c", 0.1851, 0.25, 0.5502], ["O", "4c", 0.4135, 0.25, 0.8941], ["O", "8d", 0.0807, 0.0291, 0.8115]], "relaxed_in": "r²SCAN", "starting_structure": "a measured one from the Crystallography Open Database"}, "values": {"electronic_permittivity": 2.65, "refractive_index": 1.63, "principal_refractive_indices": [1.624, 1.626, 1.638], "birefringence": 0.014, "reflectance_below_the_gap": 0.057, "electronic_polarisability_Å3_per_formula_unit": 7.39, "electronic_permittivity_tensor": [[2.68, 0, 0], [0, 2.64, 0], [0, 0, 2.64]], "born_charges_e": [{"site": "Ba", "mean": 2.77, "tensor": [[2.87, 0, -0.18], [0, 2.67, 0], [-0.13, 0, 2.77]]}, {"site": "S", "mean": 3.5, "tensor": [[3.51, 0, 0.15], [0, 3.57, 0], [-0.03, 0, 3.43]]}, {"site": "O1", "mean": -1.54, "tensor": [[-1.6, 0, 0.54], [0, -1.23, 0], [0.6, 0, -1.8]]}, {"site": "O2", "mean": -1.5, "tensor": [[-2.15, 0, 0.58], [0, -1.06, 0], [0.56, 0, -1.28]]}, {"site": "O3", "mean": -1.62, "tensor": [[-1.32, 0.06, -0.09], [0.05, -1.98, 0.47], [-0.03, 0.46, -1.56]]}]}, "measured": ["The measured refractive index is 1.648, for visible light polarised along a (assessed by Fleischer et al., U.S. Geological Survey Bulletin 1627, 1984). In this crystal's measurements the axes have been renamed where needed, so that a, b and c should be those of about 8.88, 5.45 and 7.16 Å. The papers and the calculated cell may name them otherwise.", "The measured refractive index is 1.637, for visible light polarised along b (assessed by Fleischer et al., U.S. Geological Survey Bulletin 1627, 1984). In this crystal's measurements the axes have been renamed where needed, so that a, b and c should be those of about 8.88, 5.45 and 7.16 Å. The papers and the calculated cell may name them otherwise.", "The measured refractive index is 1.636, for visible light polarised along c (assessed by Fleischer et al., U.S. Geological Survey Bulletin 1627, 1984). In this crystal's measurements the axes have been renamed where needed, so that a, b and c should be those of about 8.88, 5.45 and 7.16 Å. The papers and the calculated cell may name them otherwise.", "An index that is measured with visible or near-infrared light lies above its long-wavelength limit, and the more so the nearer the light is to the gap.", "Measured: refractive index 1.636 (barite, at 589 nm, single value).", "Measured: refractive index 1.64 (barite, at 589.3 nm).", "Measured: size of the birefringence 0.012 (baryte, single crystal, at 589 nm)."], "ground_state": {"method": "r²SCAN", "program": "dft", "energy_above_hull_meV_per_atom": 0, "magnetic_order": "none"}, "notes_on_the_results": {"notes": ["The remaining notes are on the crystal's structure and ground state.", "Learned potentials relaxed some other structures of this formula and put them higher, and DFT didn't calculate them, so one may still be lower."]}, "run_times": {"this_property": ["HSE06 single point (24 atoms, 8 k-points): 13 s on 16 vCPUs (AMD EPYC).", "HSE06 DFPT permittivity and Born charges with their ground state (24 atoms, 8 k-points): 4.8 min on 16 vCPUs (AMD EPYC).", "Together these used 81 vCPU-minutes."]}}